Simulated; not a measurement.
{"series": "Capture at the (-2/-3) level of N_O in α-quartz SiO₂, alone and with a neighbouring defect", "what_changes": "the neighbour", "about": "These values are gathered from the members' own records, and the series may have further members that aren't given here. A pair of members is compared in the methods that have both. The methods disagree on it if two put it in opposite orders, each by more than any stated margin, and it's otherwise too close to tell if one is within that margin. Signs are counted likewise. A percentage is null where the mean size is within the margin. Agreement between methods doesn't show that they're right.", "quantities": [{"quantity": "the level above the valence band, in eV", "methods_and_checks": ["DFT, in supercells of 120 to 224 sites, with the screened hybrid HSE06, r²SCAN with 1/ε∞ of exact exchange (DD-r²SCAN), the middle-range hybrid HISS and plain r²SCAN. Each has its own band edges and its own curves, along the line between the two charges' minima. A small v is a vacancy. HSE06's levels passed their lab check, missing 55 measured ones, mostly in Si, Ge and GaN, by 0.13 eV on average (10% of the gap), while HISS's and r²SCAN's failed it. HSE06's differences within a host missed by 0.14 eV, nearly their own mean size, its only three in oxides were about 0.4 eV too shallow, and no gate oxide or silicon nitride was checked."], "members": [{"member": "C_O–N_O", "note": "-2 is never the stable charge. Its own record has further notes.", "HSE06": 6.2, "DD-r²SCAN": 8.25, "HISS": 7.11, "r²SCAN": 5.36}, {"member": "Mg_Si–N_O", "note": "Its own record has further notes.", "HSE06": 5.55, "DD-r²SCAN": 7.61, "HISS": 6.45, "r²SCAN": 4.66}], "agreement": {"margin": 0.03, "all methods": {"on_each_member's_sign": {"agree": 2, "disagree": 0}, "on_each_pair's_order": {"agree": 1, "disagree": 0}}, "DD-r²SCAN against HSE06": {"on_each_member's_sign": {"agree": 2, "disagree": 0}, "on_each_pair's_order": {"agree": 1, "disagree": 0}, "mean_difference": 2.06, "mean_absolute_difference_as_percent_of_the_mean_size": 35.0, "mean_absolute_difference_in_changes_between_members_as_percent_of_their_mean_size": 1.5}, "HISS against HSE06": {"on_each_member's_sign": {"agree": 2, "disagree": 0}, "on_each_pair's_order": {"agree": 1, "disagree": 0}, "mean_difference": 0.905, "mean_absolute_difference_as_percent_of_the_mean_size": 15.4, "mean_absolute_difference_in_changes_between_members_as_percent_of_their_mean_size": 1.5}, "r²SCAN against HSE06": {"on_each_member's_sign": {"agree": 2, "disagree": 0}, "on_each_pair's_order": {"agree": 1, "disagree": 0}, "mean_difference": -0.865, "mean_absolute_difference_as_percent_of_the_mean_size": 14.7, "mean_absolute_difference_in_changes_between_members_as_percent_of_their_mean_size": 7.7}}}, {"quantity": "the mean of the two charges' relaxation energies, in eV", "methods_and_checks": ["DFT, in supercells of 120 to 224 sites, with the screened hybrid HSE06, r²SCAN with 1/ε∞ of exact exchange (DD-r²SCAN), the middle-range hybrid HISS and plain r²SCAN. Each has its own band edges and its own curves, along the line between the two charges' minima. A small v is a vacancy. These missed their lab check: 20 in HSE06, mostly in GaN, were too large by 0.17 eV on average (53% of their mean), as an offset and not a factor, though changes within a host were good to 28%."], "members": [{"member": "C_O–N_O", "note": "-2 is never the stable charge. Its own record has further notes.", "HSE06": 2.04, "DD-r²SCAN": 2.17, "HISS": 2.16, "r²SCAN": 1.94}, {"member": "Mg_Si–N_O", "note": "Its own record has further notes.", "HSE06": 2.37, "DD-r²SCAN": 2.77, "HISS": 2.61, "r²SCAN": 2.14}], "agreement": {"margin": 0.03, "all methods": {"on_each_member's_sign": {"agree": 2, "disagree": 0}, "on_each_pair's_order": {"agree": 1, "disagree": 0}}, "DD-r²SCAN against HSE06": {"on_each_member's_sign": {"agree": 2, "disagree": 0}, "on_each_pair's_order": {"agree": 1, "disagree": 0}, "mean_difference": 0.265, "mean_absolute_difference_as_percent_of_the_mean_size": 12.0, "mean_absolute_difference_in_changes_between_members_as_percent_of_their_mean_size": 81.8}, "HISS against HSE06": {"on_each_member's_sign": {"agree": 2, "disagree": 0}, "on_each_pair's_order": {"agree": 1, "disagree": 0}, "mean_difference": 0.18, "mean_absolute_difference_as_percent_of_the_mean_size": 8.2, "mean_absolute_difference_in_changes_between_members_as_percent_of_their_mean_size": 36.4}, "r²SCAN against HSE06": {"on_each_member's_sign": {"agree": 2, "disagree": 0}, "on_each_pair's_order": {"agree": 1, "disagree": 0}, "mean_difference": -0.165, "mean_absolute_difference_as_percent_of_the_mean_size": 7.5, "mean_absolute_difference_in_changes_between_members_as_percent_of_their_mean_size": 39.4}}}, {"quantity": "the classical barrier to capturing an electron, in eV, where the level is in the gap and the curves give one under 2.5", "methods_and_checks": ["DFT, in supercells of 120 to 224 sites, with the screened hybrid HSE06, r²SCAN with 1/ε∞ of exact exchange (DD-r²SCAN), the middle-range hybrid HISS and plain r²SCAN. Each has its own band edges and its own curves, along the line between the two charges' minima. A small v is a vacancy. These missed their lab check: half of 16 in HSE06 were 0.12 to 2.3 eV where the measured activation energy is under 0.09, so a high one doesn't show that the real capture is slow."], "members": [{"member": "C_O–N_O", "note": "-2 is never the stable charge. Its own record has further notes.", "DD-r²SCAN": 0.05}, {"member": "Mg_Si–N_O", "note": "Its own record has further notes.", "DD-r²SCAN": 0.03, "HISS": 0.06}]}]}